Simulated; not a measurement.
{"formula": "CdS", "space_group": "F-43m", "property": "the elastic constants, and the bulk, shear and Young's moduli, in a hybrid", "method": {"name": "small strains in a hybrid, starting from the crystal as relaxed in PBE0", "program": "dft", "run_in": "PBE0", "as_run": ["The DFT code strained the relaxed crystal in PBE0. Its stresses are corrected for a coarse k-mesh by runs of r²SCAN."], "in_general": "The crystal is strained slightly along each independent direction, in the hybrid that relaxed it and its own magnetic order. Each cell's atoms are relaxed on a coarse k-mesh, and r²SCAN's change of stress on a fine one corrects for that, except in a magnetic or correlated insulator, or where a strain nearly closes r²SCAN's gap. The moduli are Hill's means at 0 K. The DFT code relaxes the crystal and each strained cell's atoms, and gives the stresses. Our own scripts combine them and fit the constants."}, "notes": ["The DFT code strained the relaxed crystal in PBE0. Its stresses are corrected for a coarse k-mesh by runs of r²SCAN."], "structure": {"cell": {"a": 5.882}, "sites": [["Cd", "4a", 0, 0, 0], ["S", "4c", 0.25, 0.25, 0.25]], "relaxed_in": "PBE0", "starting_structure": "a measured one from the Crystallography Open Database"}, "values": {"bulk_modulus_in_GPa": 60, "shear_modulus_in_GPa": 19, "Young's_modulus_in_GPa": 51}, "notes_on_the_results": {"notes": ["Elastic constants in GPa (atoms relaxed under strains of about 1%): C₁₁ = 74.1, C₁₂ = 53.0, C₄₄ = 27.5.", "A polycrystal, by Hill's mean: bulk modulus 60.0 GPa, shear modulus 18.7 GPa, Young's modulus 50.8 GPa, Poisson's ratio 0.36.", "Held at the hybrid's lattice and not its own, and with its atoms relaxed, r²SCAN gives a bulk modulus of 60.0 GPa and a shear modulus of 17.1 GPa."]}, "run_times": {"this_calculation": ["r²SCAN relaxation in a fixed cell for the elastic constants, 3 runs (2 atoms, 7×7×7 k-mesh): from 2 s (1 step) to 7 s (3 steps) on 4 vCPUs (AMD EPYC), summing to 16 s.", "PBE0 relaxation in a fixed cell for the elastic constants, 2 runs (2 atoms, 5×5×5 k-mesh, 2 steps): 11 to 47 s each on 16 vCPUs (Intel Xeon).", "r²SCAN single point for the elastic constants, 4 runs (2 atoms): from 2 s (5×5×5 k-mesh) to 3 s (7×7×7 k-mesh) on 4 vCPUs (Intel Xeon), summing to 10 s.", "Together these used 17 vCPU-minutes."]}}